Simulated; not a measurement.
{"formula": "Mg2CoIr5B2", "space_group": "P4/mbm", "property": "Bader charges", "method": {"name": "r²SCAN, with Bader's analysis of the density", "program": "our DFT code", "known_error": "In our tests on over 100 crystals, our DFT code's and VASP's mean charges of an element differed by 0.01 e in the median, and by about 0.3 e at most, in perchlorates, where our DFT code's match a calculation with all the electrons."}, "notes": ["Sites are numbered by element in the order of the structure's list, and are given only where an element's atoms differ by 0.05 e or more.", "A Bader charge is not an oxidation state: in a salt it's usually smaller, and in an alloy it also counts how the atoms share the space.", "Our own script averages the atoms' charges, and gives any maximum of the density on a bond between two like atoms of a non-metal or metalloid to those atoms.", "Electrons between the atoms, as in an electride, count as an atom's unless the density has a maximum there.", "The values leave out spin–orbit coupling.", "The remaining notes are on the crystal's structure and ground state.", "r²SCAN can give a metal moments that are too large, or that the real one lacks, and can choose the wrong order."], "values": {"mean_charges_e": {"Mg": 1.66, "Co": 0.49, "Ir": -0.83, "B": 0.16}, "charges_of_unlike_sites_e": {"Ir1": -0.77, "Ir2": -0.84}, "mean_basin_volumes_Å3": {"Mg": 5.0, "Co": 9.9, "Ir": 19.1, "B": 6.2}}, "structure": {"cell": {"a": 9.376, "c": 2.908}, "sites": [["Mg", "4g", 0.1764, 0.6764, 0], ["Co", "2a", 0, 0, 0], ["Ir", "2c", 0, 0.5, 0.5], ["Ir", "8j", 0.0713, 0.2144, 0.5], ["B", "4g", 0.3735, 0.8735, 0]], "relaxed_in": "r²SCAN", "starting_structure": "a calculated one from the Materials Project"}, "ground_state": {"method": "r²SCAN", "program": "our DFT code", "energy_above_hull_meV_per_atom": 0, "magnetic_order": "antiferromagnetic"}, "run_times": {"this_property": ["Our DFT code, r²SCAN single point with Bader charges (40 atoms, 180 k-points, spin-polarised): 2.4 min on 16 vCPUs (AMD EPYC)."]}}